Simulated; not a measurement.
{"formula": "K3Pa2NpTe6", "space_group": "C2/m", "property": "a calculation that gave no result", "of": {"calculation": "relaxation and ground state"}, "method": {"name": "r²SCAN+rVV10", "program": "dft"}, "structure": {"left_out_as_possibly_compressed": true, "relaxed_in": null, "starting_structure": "a calculated one from the Alexandria database"}, "notes_on_the_results": {"notes": ["The electrons settled in another state when the bands were calculated."]}, "run_times": {"relaxation_and_ground_state": ["The learned potential PET-OMat, first guess at the structure, which DFT may not use (12 atoms): 9 s on 4 vCPUs (AMD EPYC).", "r²SCAN+rVV10 single point (12 atoms, 3×3×3 k-mesh, spin-polarised): 15 min on 4 vCPUs (Intel Xeon).", "r²SCAN+rVV10 single point, 17 runs (spin-polarised, light settings): from 1.8 min (12 atoms, 128 k-points) to 18 min (24 atoms, 64 k-points) on 16 vCPUs (Intel Xeon), summing to 95 min.", "r²SCAN+rVV10 relaxation, 5 runs (spin-polarised): from 9.5 min (12 atoms, 245 k-points, 2 steps) to 32 min (24 atoms, 120 k-points, 4 steps) on 16 vCPUs (Intel Xeon), summing to 81 min.", "r²SCAN+rVV10 relaxation, 4 runs (spin-polarised): from 23 min (12 atoms, 100 k-points, 8 steps) to 4.5 h (24 atoms, 120 k-points, 5 steps) on 32 vCPUs (Intel Xeon), summing to 8.1 h.", "r²SCAN+rVV10 single point, with its SCF unconverged (12 atoms, 5×5×5 k-mesh, spin-polarised, light settings): 5.0 min on 16 vCPUs (Intel Xeon).", "r²SCAN+rVV10 relaxation, with its SCF unconverged, 4 runs (spin-polarised): from 6.7 min (12 atoms, 240 k-points) to 33 min (24 atoms, 120 k-points) on 16 vCPUs (Intel Xeon), summing to 69 min.", "r²SCAN+rVV10 single point with band energies, 4 runs (12 atoms, 240 k-points, bands at 152 k-points, spin-polarised): 7.0 to 14 min each on 16 vCPUs (Intel Xeon), summing to 39 min.", "r²SCAN+rVV10 single point with band energies (12 atoms, 240 k-points, bands at 152 k-points, spin-polarised): 17 min on 32 vCPUs (Intel Xeon).", "Together these used 347 vCPU-hours."]}}